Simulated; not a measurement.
{"formula": "Bi2(SO4)(TeO3)2", "space_group": "C2/c", "property": "point defect", "of": {"defect": "C on O's site", "site": ["O", "8f", 0.2013, 0.3879, 0.0056]}, "method": {"name": "HSE06 supercell at one k-point, with the atoms held where r²SCAN left them after a search in PBEsol, and corrected for its size", "program": "VASP 6.6.1, with our DFT code for the band gap and the permittivities, and pydefect 0.10.1 for the correction", "known_error": "Only two deep acceptors' levels were checked, which were 0.06 and 0.13 eV deeper than measured."}, "notes": ["Only the nearest neighbours are listed, so longer bonds may be left out.", "The remaining notes are on the crystal's structure and ground state.", "With spin–orbit coupling a gap in r²SCAN is usually too narrow, so it needn't be nearer the real one than the gap without."], "caution": "Some of these results are doubtful; see the notes after them.", "values": {"host_band_gap_eV": 4.94, "stable_charges": null, "transition_levels": [{"charges": "+4/+3", "above_valence_band_eV": 2.13, "below_conduction_band_eV": 2.81}, {"charges": "+3/+2", "above_valence_band_eV": 2.22, "below_conduction_band_eV": 2.72}, {"charges": "+2/-2", "above_valence_band_eV": 2.86, "below_conduction_band_eV": 2.08}, {"charges": "-2/-4", "above_valence_band_eV": null, "below_conduction_band_eV": null}]}, "structure": {"cell": {"a": 15.829, "b": 7.563, "c": 8.117, "beta": 112.79}, "sites": [["Bi", "8f", 0.1814, 0.1479, 0.1436], ["Te", "8f", 0.1139, 0.4263, 0.4647], ["S", "4e", 0, 0.8979, 0.25], ["O", "8f", 0.0128, 0.214, 0.9083], ["O", "8f", 0.0833, 0.0093, 0.2988], ["O", "8f", 0.1244, 0.3703, 0.2461], ["O", "8f", 0.1957, 0.2665, 0.6218], ["O", "8f", 0.2013, 0.3879, 0.0056]], "relaxed_in": "r²SCAN", "starting_structure": "a calculated one from the Materials Cloud three-dimensional crystals database, as copied in the data set Massive Atomic Diversity"}, "ground_state": {"method": "r²SCAN", "program": "our DFT code", "energy_above_hull_meV_per_atom": 0, "magnetic_order": "none"}, "notes_on_the_results": {"notes": ["Charges from +4 to −4 were calculated, in a supercell of 90 atoms whose images lie 9.6 Å apart. There, at one mean-value k-point, away from Γ, VASP relaxed 32 defect structures with PBEsol, and then, with r²SCAN, the best at each charge that the defect held. A relaxation stops, often at its first step in the second functional, once it is predicted to gain under 4 meV more in the first or 8 meV in the second, and that gain is counted. One that runs out of steps may have up to 50 meV left. The size correction (after Kumagai and Oba) uses a static permittivity of 14 to 21 by axis. Of three sites it is on the one that is lowest at a charge of −2, by 0.02 and 0.69 eV in PBEsol. Its other charges were started only there, and on another site its levels may differ. Of the five sites that O has, only three were calculated.", "VASP then ran HSE06 on nine of the defect's structures and on the perfect cell, with the atoms held. Those are the states that were stable in r²SCAN or might become so, and the hybrid hasn't tested any other charge. The valence-band top is the perfect cell's highest level, moved by r²SCAN's step from its k-point to the true top, and the gap of 4.9 eV is HSE06's by our DFT code. These values leave out spin–orbit coupling, which narrows the ground state's gap by 0.38 eV.", "The study in r²SCAN has these doubts. At a charge of −4, but for the move of the conduction-band bottom to HSE06's, electrons are bound hardly more deeply than in the perfect crystal, if at all, and may lie on the host. So that charge isn't counted. Whether a charge more negative than −2 is stable isn't known, since that turns on an energy that this method can't give. The hybrid ran only on its structures, so a level beside a charge of −4 isn't settled here either.", "As the Fermi level rises through the gap, the defect's charge seems to go from +4 to +3, then +2, then −2, then −4. (+4/+3) lies 2.13 eV above the valence-band top and 2.81 eV below the conduction-band bottom. (+3/+2) lies 2.22 eV above the valence-band top and 2.72 eV below the conduction-band bottom. (+2/−2) lies 2.86 eV above the valence-band top and 2.08 eV below the conduction-band bottom. It takes more than one electron at once (negative U), and there the charge +1 lies 0.48 eV higher, 0 lies 0.35 eV higher and −1 lies 0.47 eV higher. (−2/−4) isn't settled, and came out 4.00 eV above the valence-band top and 0.94 eV below the conduction-band bottom. It takes more than one electron at once (negative U), and there the charge −3 lies 0.40 eV higher.", "Counting from the valence-band top, the study from r²SCAN's energies, in the same gap, has (+4/+3) at 2.01 eV; (+3/+2) at 2.03 eV; (+2/−2) at 2.81 eV; (−2/−4) at 3.98 eV. Not all of that study's levels are settled.", "At a charge of −2, it has 1 Te at 2.01 Å and 2 Bi at 2.24 to 2.30 Å, where O had 1 Te at 1.91 Å and 1 Bi at 2.22 Å, and lies 0.5 Å off the site. At a charge of −4, it has 1 Te at 2.02 Å and 2 Bi at 2.24 to 2.29 Å, where O had 1 Te at 1.91 Å and 1 Bi at 2.22 Å, and lies 0.5 Å off the site, and one O atom has moved 0.9 Å off its site. At a charge of +2, it has 1 O at 1.20 Å, where O had 1 Te at 1.91 Å and 1 Bi at 2.22 Å (of which 1 Bi is now 2.43 Å away and 1 Te is now 2.31 Å away), and lies 1.6 Å off the site, and one Te atom has moved 0.7 Å away from the defect's site. At a charge of +3, with one unpaired electron and 67% of the atoms' spin on one Te, it has 2 O at 1.24 to 1.30 Å and 1 Bi at 2.33 Å, where O had 1 Te at 1.91 Å and 1 Bi at 2.22 Å (of which 1 Te is now 2.96 Å away), and lies 1.6 Å off the site, and one O atom has moved 1.9 Å towards the defect's site. At a charge of +4, it has 2 O at 1.25 to 1.30 Å and 1 Bi at 2.33 Å, where O had 1 Te at 1.91 Å and 1 Bi at 2.22 Å (of which 1 Te is now 3.14 Å away), and lies 1.6 Å off the site, and one O atom has moved 1.8 Å towards the defect's site.", "At a charge of +4, HSE06 leaves a force of 0.8 eV/Å, net of any in the perfect cell, on an atom, so that state might gain up to some tenths of an eV by relaxing.", "At a charge of +4, 0 and −4 at least one starting structure didn't settle, or rearranged the whole cell, and is left out.", "The charge +3 is stable by only 0.05 eV, which is within this method's error, so it may not be stable at all. In such a compound of Bi, HSE06's gap may be too wide as well as too narrow, and the levels' depths err with it.", "The remaining notes are on the crystal's structure and ground state.", "Without spin–orbit coupling, a wide gap in r²SCAN of an oxide of Bi is typically within about 10% of the measured edge of absorption."]}, "run_times": {"this_property": ["Our DFT code, r²SCAN single point (30 atoms, 3×3×3 k-mesh): 16 s on 4 vCPUs (AMD EPYC).", "Our DFT code, HSE06 single point with band energies (30 atoms, 16 k-points, bands at 2 k-points): 2.5 min on 16 vCPUs (AMD EPYC).", "Our DFT code, r²SCAN single point with band energies (30 atoms, 48 k-points, bands at 4 k-points): 12 s on 16 vCPUs (AMD EPYC).", "Our DFT code, r²SCAN DFPT Γ-point phonons, permittivity and Born charges with their ground state (30 atoms, 3×3×3 k-mesh, further k-points of its own for the field's response): 1.8 min on 16 vCPUs (AMD EPYC).", "Our DFT code, r²SCAN DFPT Γ-point phonons with their ground state (30 atoms, 100 k-points): 4.0 min on 16 vCPUs (AMD EPYC).", "pydefect, finite-size charge corrections, 45 runs: 2 to 3 s each on 4 vCPUs, summing to 99 s.", "Its runs, timed or not, include those on the perfect crystal, and the semilocal search for the defect's structures."]}}